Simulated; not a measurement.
{"formula": "NiPdCu2", "space_group": "P4/mmm", "property": "Bader charges", "method": {"name": "r²SCAN, with Bader's analysis of the density", "program": "our DFT code", "known_error": "In our tests on over 100 crystals, our DFT code's and VASP's mean charges of an element differed by 0.01 e in the median, and by about 0.3 e at most, in perchlorates, where our DFT code's match a calculation with all the electrons."}, "notes": ["A Bader charge is not an oxidation state: in a salt it's usually smaller, and in an alloy it also counts how the atoms share the space.", "Our own script averages the atoms' charges, and gives any maximum of the density on a bond between two like atoms of a non-metal or metalloid to those atoms.", "Electrons between the atoms, as in an electride, count as an atom's unless the density has a maximum there.", "The remaining notes are on the crystal's structure and ground state.", "r²SCAN can give a metal moments that are too large, or that the real one lacks, and can choose the wrong order."], "values": {"mean_charges_e": {"Ni": 0.05, "Pd": -0.29, "Cu": 0.12}, "mean_basin_volumes_Å3": {"Ni": 11.2, "Pd": 15.4, "Cu": 10.9}}, "structure": {"cell": {"a": 2.893, "c": 5.785}, "sites": [["Ni", "1a", 0, 0, 0], ["Pd", "1b", 0, 0, 0.5], ["Cu", "2h", 0.5, 0.5, 0.227]], "relaxed_in": "r²SCAN", "starting_structure": "a calculated one from the Alexandria database"}, "ground_state": {"method": "r²SCAN", "program": "our DFT code", "energy_above_hull_meV_per_atom": 86, "magnetic_order": "antiferromagnetic"}, "run_times": {"this_property": ["Our DFT code, r²SCAN single point with Bader charges (8 atoms, 2,048 k-points, spin-polarised): 41 s on 16 vCPUs (AMD EPYC)."]}}